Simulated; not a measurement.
{"formula": "Sr2YBiO6", "space_group": "Fm-3m", "property": "spin–orbit splittings at the band edges", "method": {"name": "r²SCAN with spin–orbit coupling", "program": "dft", "known_error": "In our tests on 11 semiconductors with no atom heavier than tellurium, r²SCAN's split-off energies were typically 5% under the measured ones (in Carrier and Wei, arXiv:cond-mat/0403409), while its gaps are usually too narrow, and its spin splittings have had only one test against measurement (Sakano et al., arXiv:1205.3005)."}, "notes": ["The bands, and so the gap, were made self-consistent with spin–orbit coupling, with no atom moved.", "The crystal has an inversion, which with time reversal keeps every level twofold, so no band's spins are split.", "The remaining notes are on the crystal's structure and ground state.", "The gap in r²SCAN is typically 20 to 30% too narrow, by our tests."], "caution": "Some of these results are doubtful; see the notes after them.", "structure": {"cell": {"a": 8.49}, "sites": [["Sr", "8c", 0.25, 0.25, 0.25], ["Y", "4a", 0, 0, 0], ["Bi", "4b", 0.5, 0.5, 0.5], ["O", "24e", 0.2569, 0, 0]], "relaxed_in": "r²SCAN", "starting_structure": "a calculated one from the Materials Project"}, "values": {"r²SCAN_gap_without_the_coupling_eV": 3.09, "r²SCAN_gap_with_the_coupling_eV": 3.11, "valence_top_at": "Γ", "conduction_bottom_at": "Γ", "valence_spin_splitting_meV": 0, "valence_spin_splitting_coefficient_α_eV_Å": 0, "conduction_spin_splitting_meV": 0, "conduction_spin_splitting_coefficient_α_eV_Å": 0}, "ground_state": {"method": "r²SCAN", "program": "dft", "energy_above_hull_meV_per_atom": 93, "magnetic_order": "none"}, "notes_on_the_results": {"notes": ["Without the coupling, the valence edge at Γ is a threefold level. With it, the second pair of levels there lies under 1 meV lower than the first, and the third 18 meV lower. The closest fit to one threefold level has a split-off energy of 18 meV. That doesn't count as a value, since without the coupling another level lies 761 meV lower, and the coupling here may be strong enough to mingle the two.", "Without the coupling, the conduction edge isn't a threefold level that lies clear of the other bands, so it gets no split-off energy.", "The remaining notes are on the crystal's structure and ground state.", "The crystal lies 93 meV per atom above another structure of this formula, one built by analogy with a form of Sr₂DyBiO₆, in space group P2_1/c."]}, "run_times": {"this_property": ["r²SCAN+SOC single point with band energies (10 atoms, 4×4×4 k-mesh, with a search for the band edges over many further k-points): 7 s on 16 vCPUs (Intel Xeon)."]}}